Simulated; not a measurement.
{"formula": "C10H16Li4N2O10", "space_group": "P-1", "property": "band gap", "method": {"name": "HSE06, without phonons or spin–orbit coupling, but for the values that name the coupling", "program": "dft"}, "notes": ["HSE06's band edges were sought on its k-mesh, at points where the ground state's bands lie at or near their edges, and where its own levels pointed to a narrower gap. So a place that symmetry doesn't fix is usually taken from those bands, and is only rough.", "Coordinates of k are in the reciprocal axes of the conventional cell."], "caution": "The crystal's structure or ground state is in some doubt; see the notes after the results.", "structure": {"cell": {"a": 5.383, "b": 8.376, "c": 8.357, "alpha": 90.74, "beta": 92.82, "gamma": 111.86}, "sites": [["Li", "2i", 0.0876, 0.3043, 0.408], ["Li", "2i", 0.1112, 0.9143, 0.3583], ["C", "2i", 0.0388, 0.0968, 0.01], ["C", "2i", 0.0261, 0.4267, 0.736], ["C", "2i", 0.1561, 0.3676, 0.877], ["C", "2i", 0.3362, 0.0141, 0.7065], ["C", "2i", 0.379, 0.1716, 0.8142], ["O", "2i", 0.0522, 0.6709, 0.389], ["O", "2i", 0.0016, 0.5682, 0.7533], ["O", "2i", 0.1125, 0.9443, 0.6292], ["O", "2i", 0.4563, 0.3236, 0.4282], ["O", "2i", 0.4692, 0.0328, 0.3025], ["N", "2i", 0.1322, 0.1875, 0.8618], ["H", "2i", -0.0658, 0.6124, 0.014], ["H", "2i", 0.1346, 0.8744, 0.9577], ["H", "2i", 0.1932, 0.1468, 0.1088], ["H", "2i", 0.3661, 0.4571, 0.8886], ["H", "2i", 0.4866, 0.2817, 0.7425], ["H", "2i", 0.6164, 0.3759, 0.4978], ["H", "2i", 0.4847, 0.2243, 0.3794], ["H", "2i", 0.5146, 0.1733, 0.9178]], "relaxed_in": "r²SCAN+rVV10", "starting_structure": "a measured one from the Crystallography Open Database"}, "values": {"band_gap_eV": 6.09, "gap_type": "indirect", "valence_top_at": "zone-boundary point k = (0.5, 0, 0)", "conduction_bottom_at": "near k = (−0.19, 0.58, 0.49)", "least_direct_gap_eV": 6.14, "least_direct_gap_at": "near k = (0.33, 0.17, −0.5)", "band_gap_with_spin_orbit_eV": 6.09}, "ground_state": {"method": "r²SCAN+rVV10", "program": "dft", "energy_above_hull_meV_per_atom": 122, "band_gap_eV": 4.85, "magnetic_order": "none"}, "notes_on_the_results": {"notes": ["Spin–orbit coupling doesn't change the gap in r²SCAN on this structure, and so is taken not to change HSE06's.", "The remaining notes are on the crystal's structure and ground state.", "The crystal's relaxation moved far from the starting structure.", "Its volume ends 8% smaller than in the measured structure from which it began."], "on_the_method": {"known_error": "In our tests on 19 crystals other than halides to which it gave over 6 eV, HSE06 missed the measured gap, mostly an edge of absorption, by 0.65 eV on average, and was usually too narrow."}}, "run_times": {"this_property": ["HSE06 single point with band energies (42 atoms, 18 k-points, bands at 9 k-points): 29 s on 16 vCPUs (AMD EPYC).", "r²SCAN single point, 2 runs (42 atoms): 8 s (32 k-points) and 16 s (126 k-points) on 16 vCPUs (AMD EPYC).", "r²SCAN single point with band energies, 2 runs (42 atoms, 32 k-points): 10 s (bands at 59 k-points) and 17 s (bands at 132 k-points) on 16 vCPUs (AMD EPYC).", "r²SCAN+SOC single point with band energies (42 atoms, 32 k-points, with a search for the band edges over many further k-points): 25 s on 16 vCPUs (AMD EPYC).", "Together these used 28 vCPU-minutes.", "Of these, the runs added for a study of the band edges with spin–orbit coupling (methods run: r²SCAN, r²SCAN+SOC) used 20 vCPU-minutes.", "A calculation may also rest on runs that weren't added for it."]}}